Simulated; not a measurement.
{"material": "amorphous HfAl₂O₅", "defect": "electrons trapped by the film itself, singly and as a closed-shell pair", "method": "These results are calculated by density functional theory, in the hybrid HSE06 unless a key names another functional. The film is modelled by 6 periodic cells, with no surface, which were chosen from 8 for a low energy and a wide gap. First the learned potential PET-MAD-S 1.6 quenched them from the melt at about 70 K/ps, with springs to keep hot anions from pairing. r²SCAN then aged each by keeping whichever of over 100 local disturbances lowered it, and r²SCAN+rVV10 relaxed it to zero stress. Plain r²SCAN then relaxed its atoms once more. Each site is one cell, with the deepest trap that was found in it at each charge. A pair can lie elsewhere than a single carrier, or switch several bonds, so U needn't be one trap's. Our plane-wave PAW DFT code relaxed each charge at fixed volume and spin, first in r²SCAN (500 eV) from distorted starts and from the neighbouring charges' structures, and then in HSE06 (450 eV) from the best of those, at the k-point (¼, ¼, ¼), with Γ too for the band edges. Spin–orbit coupling and zero-point motion are left out. Charged cells have Kumagai and Oba's correction, and vertical levels that of Gake et al., both in our own code, with the film's dielectric constants from perturbation theory in r²SCAN, at Γ in one to three of its cells.", "known_error": "In our tests, mostly on vacancies, H and main-group guests in oxides and nitrides, a site's thermodynamic level in HSE06 moved by 0.05 eV in VASP at the same structures (root mean square), by 0.2 in a cell four times as large, and by 0.2 with 60% more starts, which moved a mean of six sites by 0.1. Most hardly moved, and a few by 1 eV or more. Those starts moved HSE06's vertical levels by 0.4 eV, and formation energies in both HSE06 and r²SCAN by 0.2, apart from two sites in Si₃N₄. Where we compared them, HSE06's gaps of such cells lay from about 1.5 eV under measured ones (SiO₂ and AlN) to about 1 over (Nb₂O₅), so whether a level near an edge is in a real film's gap isn't settled.", "check_against_measurements": "In HSE06, eleven vertical levels in amorphous oxides were 0.9 eV from measured absorption, photoemission and detrapping energies (root mean square), which misses our bar of 0.6, though an absorption also has the attraction that these leave out. The error in a change was 1.2 eV, against 2.1 for predicting none. HSE06's thermodynamic levels in two silicate glasses failed against redox potentials in melts: under 80% of pairs were in order, and changes were worse than predicting none. A melt compensates each charge and these cells don't, and the errors follow the defect's charge, by about 1 eV for each unit.", "definitions": "A level is the Fermi level at which two relaxed charges are equal in energy, whatever barrier lies between them. A vertical level keeps the atoms of its first charge, and has no attraction between electron and hole. Each method's edges are its own highest filled and lowest empty levels of the same cell with nothing added. They can be tail states, and they and the film's own traps can lie on the miscoordinated atoms that a fast quench leaves. U is the level at which a charge gains an electron less that at which it loses one. A carrier counts as spread if under about half of it lies in a sphere of 15 atoms' volume. So small a cell can't hold a shallow, hydrogen-like state. A state with no unpaired electron is spin-restricted. Each method has its own state of each charge, which is the lowest that it found, except that one with a spread carrier has to be 0.7 eV lower to count. Charges that weren't tried can be lower, as the film itself can trap further carriers. A bond is any contact within 0.45 Å of the covalent radii's sum that no third atom bridges at over 80°. An atom's spin or share is that in its Voronoi cell.", "charges_tried": ["0", "−1", "−2"], "site": "5 of 6", "the_host_cells_atoms_by_number_of_bonds_in_r2scan": {"Al": {"4": 15, "5": 12, "6": 1}, "Hf": {"5": 1, "6": 10, "7": 3}, "O": {"2": 6, "3": 56, "4": 8}}, "structure_before_relaxing_made_from_the_r2scan_host": {"lattice_angstrom": [[10.618, 0.159, -0.004], [0.159, 11.308, 0.23], [-0.005, 0.229, 10.898]], "positions_angstrom": {"Al1": [0.99, 9.96, 5.15], "Al2": [2.52, 11.26, 3.13], "Al3": [4.6, 9.72, 4.42], "Al4": [9.24, 10.96, 9.61], "Al5": [4.25, 2.27, 3.97], "Al6": [3.45, 5.4, 7.94], "Al7": [0.37, 10.29, 1.71], "Al8": [7.95, 9.86, 1.03], "Al9": [1.33, 5.86, 6.26], "Al10": [2.02, 4.98, 10.68], "Al11": [8.77, 0.58, 6.3], "Al12": [4.76, 6.37, 10.6], "Al13": [8.96, 1.45, 0.62], "Al14": [5.3, 5.09, 2.77], "Al15": [1.32, 0.73, 10.4], "Al16": [6.18, 1.04, 2.01], "Al17": [0.28, 8.64, 10.12], "Al18": [4.34, 3.21, 1.13], "Al19": [1.11, 1.17, 5.49], "Al20": [1.08, 3.37, 8.15], "Al21": [9.32, 8.65, 3.55], "Al22": [3.36, 9.65, 9.55], "Al23": [10.14, 5.83, 8.77], "Al24": [3.46, 7.29, 4.1], "Al25": [6.49, 0.38, 4.96], "Al26": [2.28, 7.64, 0.85], "Al27": [2.99, 8.5, 6.92], "Al28": [2.62, 1.19, 8.22], "Hf29": [7.99, 7.47, 10.2], "Hf30": [9.93, 8.75, 7.07], "Hf31": [6.82, 5.94, 7.63], "Hf32": [9.13, 1.92, 3.62], "Hf33": [6.51, 9.34, 7.4], "Hf34": [1.32, 2.82, 2.35], "Hf35": [6.52, 7.05, 4.59], "Hf36": [5.72, 0.67, 9.84], "Hf37": [5.57, 2.73, 7.17], "Hf38": [8.48, 2.88, 8.6], "Hf39": [5.12, 9.12, 1.51], "Hf40": [1.18, 5.87, 3.1], "Hf41": [9.1, 4.32, 5.71], "Hf42": [8.8, 5.41, 2.33], "O43": [9.84, 7.03, 2.91], "O44": [-0.4, 8.75, 5.03], "O45": [10.76, 5.18, 5.09], "O46": [4.16, 9.29, 8.01], "O47": [4.97, 4.94, 0.99], "O48": [6.89, 5.74, 3.03], "O49": [3.45, 5.52, 9.72], "O50": [10.42, 11.64, 10.9], "O51": [6.49, 10.65, 1.79], "O52": [8.18, 5.79, 0.59], "O53": [8.33, 10.14, 6.82], "O54": [2.52, 7.51, 2.63], "O55": [5.89, 7.5, 6.52], "O56": [1.64, 2.17, 9.41], "O57": [6.76, 1.24, 6.45], "O58": [10.59, 6.75, 7.27], "O59": [5.05, 4.78, 7.62], "O60": [10.23, 1.65, 1.87], "O61": [4.64, 5.96, 4.13], "O62": [2.31, 4.28, 3.22], "O63": [3.49, 8.68, 5.24], "O64": [6.07, 6.77, 9.51], "O65": [2.81, 6.82, 7.22], "O66": [4.97, 3.37, 2.82], "O67": [10.62, 11.42, 5.97], "O68": [7.7, 8.43, 4.06], "O69": [5.77, 10.23, 5.6], "O70": [8.99, 0.97, 8.14], "O71": [7.84, 5.96, 5.76], "O72": [7.95, 7.96, 8.06], "O73": [8.13, 0.37, 4.42], "O74": [9.1, 2.97, 10.39], "O75": [4.14, 7.57, 0.55], "O76": [10.39, 9.83, 8.73], "O77": [0.83, 8.78, 0.91], "O78": [2.26, -0.05, 4.84], "O79": [2.14, 8.4, 9.92], "O80": [8.38, 5.52, 8.87], "O81": [8.55, 3.84, 3.77], "O82": [9.14, 2.3, 5.74], "O83": [1.06, 10.2, 3.36], "O84": [5.16, 8.28, 3.45], "O85": [6.88, 8.38, 0.8], "O86": [0.81, 4.68, 9.48], "O87": [9.29, 9.92, 2.24], "O88": [1.63, 1.9, 6.98], "O89": [1.64, 6.0, 0.91], "O90": [4.33, 1.43, 8.38], "O91": [7.76, 1.75, 1.97], "O92": [5.18, 1.71, 0.68], "O93": [10.57, 4.48, 2.12], "O94": [4.48, 10.43, 10.74], "O95": [1.75, 0.12, 1.15], "O96": [4.0, 10.35, 2.89], "O97": [7.82, 0.41, 10.65], "O98": [10.08, 7.26, 9.83], "O99": [0.55, 2.11, 4.11], "O100": [2.31, 11.07, 9.36], "O101": [10.04, 3.94, 7.63], "O102": [2.12, 4.47, 7.22], "O103": [8.93, 9.39, 10.57], "O104": [7.35, 3.9, 7.08], "O105": [2.63, 3.32, 0.68], "O106": [5.53, 1.03, 3.66], "O107": [4.38, 2.61, 5.63], "O108": [2.01, 6.57, 4.81], "O109": [2.95, 1.66, 2.95], "O110": [6.58, 10.49, 9.0], "O111": [6.56, 2.34, 9.05], "O112": [1.36, 9.09, 6.71]}}, "gap_in_hse06_ev": 5.74, "gap_in_r2scan_ev": 4.64, "levels": [{"charges": "0/−1", "above_valence_edge_in_hse06_ev": 5.49, "below_conduction_edge_in_hse06_ev": 0.25, "above_valence_edge_in_r2scan_ev": 4.61}, {"charges": "−1/−2", "above_valence_edge_in_hse06_ev": 5.14, "below_conduction_edge_in_hse06_ev": 0.6, "above_valence_edge_in_r2scan_ev": 4.32}, {"charges": "0/−2", "above_valence_edge_in_hse06_ev": 5.32, "below_conduction_edge_in_hse06_ev": 0.42, "above_valence_edge_in_r2scan_ev": 4.47}], "vertical_levels": [{"from_charge": "−1", "to_charge": "0", "above_valence_edge_in_hse06_ev": 3.84, "below_conduction_edge_in_hse06_ev": 1.9}, {"from_charge": "−2", "to_charge": "−1", "above_valence_edge_in_hse06_ev": 2.99, "below_conduction_edge_in_hse06_ev": 2.75}], "u_by_charge_in_hse06_ev": {"−1": -0.35}, "states_in_hse06": [{"charge": "0", "unpaired_electrons": 0, "lowest_of_the_charges_tried_at_fermi_levels": "below 5.32 eV", "unpaired_electrons_tried_in_either_method": [0], "starts": {"HSE06": 1, "r²SCAN": 3}, "largest_force_ev_per_angstrom": 0.012}, {"charge": "−1", "unpaired_electrons": 1, "carriers": "bound", "correction_included_in_hse06_ev": 0.14, "atoms_with_most_spin": [{"atom": "Hf39", "spin": 0.34, "bonds": "O at 2.08, O at 2.11, O at 2.13, O at 2.16, O at 2.17, O at 2.17 Å"}, {"atom": "Al26", "spin": 0.23, "bonds": "O at 1.82, O at 1.82, O at 1.88, O at 1.90, O at 1.93 Å"}], "other_minima": [{"uncorrected_energy_over_this_in_hse06_ev": 0.12, "unpaired_electrons": 1}, {"uncorrected_energy_over_this_in_hse06_ev": 0.22, "unpaired_electrons": 1}, {"uncorrected_energy_over_this_in_hse06_ev": 0.28, "unpaired_electrons": 1}, {"uncorrected_energy_over_this_in_hse06_ev": 0.42, "unpaired_electrons": 1}], "unpaired_electrons_tried_in_either_method": [1], "starts": {"HSE06": 6, "r²SCAN": 11}, "largest_force_ev_per_angstrom": 0.028, "relaxed_positions_of_atoms_that_moved_over_0.15_angstrom": {"Al26": [2.39, 7.77, 0.86], "Hf39": [4.94, 9.13, 1.48], "O75": [4.22, 7.44, 0.51], "O94": [4.58, 10.48, 10.63]}}, {"charge": "−2", "unpaired_electrons": 0, "carriers": "bound", "lowest_of_the_charges_tried_at_fermi_levels": "above 5.32 eV", "correction_included_in_hse06_ev": 0.56, "shortest_new_or_shortened_unbridged_contacts_between_the_films_cations": ["Al26–Hf39 at 2.93 Å"], "trapped_pairs": [{"what": "a pair of electrons", "mainly_on": [{"atom": "Al26", "share": 0.25, "bonds": "O at 1.82, O at 1.84, O at 1.86, O at 2.02, Hf at 2.93 Å"}, {"atom": "Hf39", "share": 0.19, "bonds": "O at 2.08, O at 2.14, O at 2.17, O at 2.19, O at 2.22, O at 2.27, Al at 2.93 Å"}, {"atom": "Al22", "share": 0.14, "bonds": "O at 1.82, O at 1.84, O at 1.85, O at 1.85 Å"}, {"atom": "O79", "share": 0.1, "bonds": "Al at 1.81, Al at 1.82, Al at 2.02 Å"}]}], "unpaired_electrons_tried_in_either_method": [0], "starts": {"HSE06": 1, "r²SCAN": 16}, "largest_force_ev_per_angstrom": 0.019, "relaxed_positions_of_atoms_that_moved_over_0.15_angstrom": {"Al5": [4.25, 2.45, 3.9], "Al12": [4.98, 6.12, 10.62], "Al14": [5.28, 5.31, 2.41], "Al16": [6.18, 0.87, 2.02], "Al18": [4.42, 3.09, 1.03], "Al22": [3.4, 9.53, 9.78], "Al26": [2.35, 7.82, 0.82], "Hf39": [4.99, 8.89, 1.48], "O47": [5.4, 4.44, 0.56], "O51": [6.48, 10.48, 1.97], "O66": [4.83, 3.57, 2.71], "O75": [4.84, 6.72, 1.28], "O79": [2.02, 8.34, 9.75], "O89": [1.75, 6.11, 0.91], "O92": [5.18, 1.53, 0.68], "O94": [4.7, 10.46, 10.7], "O100": [2.38, 11.04, 9.49], "O110": [6.77, 10.51, 8.93]}}]}